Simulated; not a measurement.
{"material": "amorphous MgSrO₂ on monolayer WSe₂", "family": "amorphous insulators on monolayer channels", "design": {"channel": "WSe2", "host": "Sr", "guest": "Mg", "share": 0.5, "nitrogen": 0}, "what": "one periodic stack of amorphous MgSrO₂ and monolayer WSe₂, with two interfaces", "formula": "Mg34Sr34W12H8O72Se24", "method": "A stack is periodic, with one perfect trigonal prismatic sheet of 12 formula units between the two faces of a film of the insulator. The film was melted and quenched alone by the learned potential PET-MAD, with every mass set to 25 u, and four hydrogens on each face, which extra anions balance (two H₂O in an oxide). Restraints kept it within 21 Å, the anions apart, and each hydrogen on an anion near its face. That potential, with D3's dispersion, laid the sheet on the film and set the stack's height. Then r²SCAN+rVV10 relaxed its atoms for up to about eight steps at Γ, and r²SCAN at one other k-point lined up the sheet and the film's middle by the potentials at their atoms. The insulator's edges are medians over 6 cells of the glass alone, which PET-MAD quenched and r²SCAN relaxed. They are from PBE0 with 1/ε∞ of exact exchange, in one snapshot of PET-MAD's zero-point and 300 K vibrations. The sheet is cut from the 2H crystal, as r²SCAN+rVV10 relaxes that. Its edges are the free sheet's in HSE06, each moved as spin–orbit coupling moves r²SCAN's. The code is our DFT code, but for the crystal, the spin–orbit shifts and the glass's ε∞, which are VASP's.", "check_against_measurements": {"summary": "This method failed its check, against 20 barriers for holes by photoemission on MoS₂ and WS₂ of one or more layers. A change of insulator was 1.31 eV off (root mean square), where 0.5 was allowed and predicting no change gives 1.28. The values were 1.0 eV off, and the worst, one each of TiO₂ and ZnO, 2.5 eV. Three changes of channel on silica were 0.95 eV off, against 0.57. Six conduction edges by internal photoemission were from 0.4 eV too low to 1.4 eV too high. These figures are from before hydrogen was tethered to the anions in the melt. The channel's gap, which the barrier for electrons subtracts, is unchecked, as are the density, the permittivity and the bonds.", "properties": {}}, "caveats": ["The barriers rest on the dipoles of the film's faces, which the potential and the assumed amount of hydrogen set, and the standard errors leave that out. The potential feels no long-range field, and nothing keeps a film unpolarised. So a stack's barriers are for the film's middle, between faces whose own can differ by 2 eV. An insulator that is grown on a sheet may meet it quite differently, and its screening of the sheet's gap isn't included.", "A stack has a gap if r²SCAN gives it over 0.3 eV at its one k-point. The others are averaged in, and the mean is unsound if they are the majority.", "By our own rule, a cell is partly crystallised if its cations' strongest Bragg peak is over half a perfect crystal's. Glassy ones have 0.15 to 0.4 of it, and some lie between.", "The hybrid's gaps of these glasses can miss those of real films by about 2 eV either way. Silica's is 9.9 eV against a measured 8.9 (Afanas'ev and Stesmans, 2000).", "The quick quench leaves defects in some films, such as molecules of water, or silicon with under four anions."], "this_stack": {"electron_barrier_ev": 2.477, "hole_barrier_ev": 0.681, "r2scan_gap_at_one_k_point_ev": 1.001}, "mean_of_all_stacks": {"electron_barrier_ev": 2.59, "hole_barrier_ev": 0.567, "percent_with_a_gap": 87.5}, "partly_crystallised": false, "strongest_bragg_peak_of_the_cations": 0.267, "closest_pair_across_without_hydrogen": {"atoms": "Se–O", "angstrom": 2.9}, "hydrogens_on_no_anion": 0, "oxygens_with_two_or_more_hydrogens": 0, "quench_ps": 15.0, "structure_from_learned_potential": {"lattice_angstrom": [[11.424, 0.0, 0.0], [-5.712, 9.894, 0.0], [0.0, 0.0, 27.472]], "sites_fractional": [["W", 0.1777, 0.665, 0.0615], ["Se", 0.8415, 0.3302, 0.0002], ["Se", 0.8436, 0.3294, 0.1213], ["W", 0.343, 0.9963, 0.0612], ["Se", 0.0088, 0.662, 0.0024], ["Se", 0.0094, 0.6647, 0.1213], ["W", 0.1785, 0.1634, 0.0592], ["Se", 0.8428, 0.8288, 0.9991], ["Se", 0.843, 0.8327, 0.1194], ["W", 0.3437, 0.4977, 0.0603], ["Se", 0.0104, 0.1644, 0.9989], ["Se", 0.0118, 0.1631, 0.1179], ["W", 0.5095, 0.8306, 0.0608], ["Se", 0.1759, 0.4984, 0.0003], ["Se", 0.1766, 0.4963, 0.1206], ["W", 0.5098, 0.3307, 0.0609], ["Se", 0.1775, 0.995, 0.9998], ["Se", 0.1764, 0.9981, 0.1211], ["W", 0.6761, 0.6637, 0.0603], ["Se", 0.3449, 0.332, 0.9996], ["Se", 0.3419, 0.3298, 0.1205], ["W", 0.8422, 0.9965, 0.059], ["Se", 0.5103, 0.6649, 0.0001], ["Se", 0.5098, 0.6638, 0.1212], ["W", 0.6768, 0.163, 0.0613], ["Se", 0.3428, 0.8303, 0.0005], ["Se", 0.3439, 0.8308, 0.1221], ["W", 0.8414, 0.4956, 0.0617], ["Se", 0.5104, 0.1633, 0.0017], ["Se", 0.5096, 0.1637, 0.1219], ["W", 0.0099, 0.8317, 0.0604], ["Se", 0.6769, 0.4967, 0.0003], ["Se", 0.6751, 0.4975, 0.1216], ["W", 0.0092, 0.3309, 0.0598], ["Se", 0.6744, 0.9968, 0.9998], ["Se", 0.6779, 0.9965, 0.1211], ["Sr", 0.5558, 0.2296, 0.5485], ["Sr", 0.8145, 0.0437, 0.7258], ["O", 0.2, 0.5402, 0.5628], ["O", 0.0622, 0.0291, 0.2468], ["Mg", 0.4365, 0.911, 0.391], ["O", 0.8297, 0.251, 0.2947], ["O", 0.3992, 0.1442, 0.6144], ["O", 0.2102, 0.6662, 0.2458], ["Mg", 0.4287, 0.92, 0.5035], ["O", 0.9952, 0.9721, 0.8636], ["O", 0.9498, 0.1659, 0.3994], ["O", 0.476, 0.2727, 0.8905], ["O", 0.5562, 0.9666, 0.2726], ["Sr", 0.8261, 0.8205, 0.6483], ["O", 0.8073, 0.121, 0.8867], ["O", 0.7988, 0.925, 0.5064], ["Mg", 0.6626, 0.9366, 0.5507], ["Mg", 0.1785, 0.027, 0.2996], ["O", 0.3248, 0.5405, 0.8876], ["Sr", 0.9745, 0.139, 0.5873], ["O", 0.7258, 0.9146, 0.8042], ["Sr", 0.1246, 0.766, 0.3741], ["O", 0.2795, 0.9505, 0.2769], ["Sr", 0.8956, 0.9158, 0.3946], ["Sr", 0.5047, 0.889, 0.7792], ["Mg", 0.3596, 0.8395, 0.2719], ["O", 0.6757, 0.4067, 0.3313], ["O", 0.9979, 0.6782, 0.8884], ["Sr", 0.0318, 0.1914, 0.3158], ["O", 0.4854, 0.7937, 0.532], ["O", 0.5045, 0.1042, 0.3734], ["O", 0.9663, 0.9563, 0.726], ["Sr", 0.2142, 0.4334, 0.8098], ["O", 0.2589, 0.9559, 0.8598], ["O", 0.3877, 0.7382, 0.6381], ["Mg", 0.625, 0.2918, 0.3909], ["O", 0.6078, 0.0667, 0.5256], ["O", 0.9803, 0.262, 0.6627], ["Mg", 0.0957, 0.8445, 0.5785], ["Sr", 0.4531, 0.5538, 0.5887], ["Sr", 0.2194, 0.1404, 0.886], ["O", 0.3199, 0.9019, 0.4446], ["O", 0.7389, 0.9776, 0.616], ["Mg", 0.6018, 0.1742, 0.7338], ["Mg", 0.4119, 0.2463, 0.6728], ["O", 0.803, 0.745, 0.2334], ["Mg", 0.1188, 0.944, 0.7026], ["Sr", 0.5209, 0.3655, 0.8056], ["Mg", 0.7487, 0.071, 0.2609], ["O", 0.4423, 0.5221, 0.5018], ["Mg", 0.9345, 0.5716, 0.8282], ["O", 0.519, 0.117, 0.7975], ["Mg", 0.8855, 0.041, 0.8393], ["Mg", 0.3411, 0.3715, 0.3015], ["O", 0.8693, 0.4841, 0.6091], ["O", 0.2529, 0.8431, 0.5476], ["O", 0.5337, 0.5803, 0.7993], ["O", 0.9693, 0.2806, 0.5228], ["Sr", 0.0221, 0.4161, 0.4065], ["O", 0.51, 0.5398, 0.314], ["Sr", 0.8016, 0.1344, 0.4705], ["O", 0.1919, 0.4132, 0.2958], ["Sr", 0.4333, 0.6016, 0.7251], ["O", 0.0776, 0.0021, 0.5638], ["Mg", 0.5983, 0.509, 0.3675], ["Sr", 0.7705, 0.2427, 0.6435], ["Mg", 0.1157, 0.1371, 0.758], ["O", 0.1988, 0.4128, 0.7202], ["O", 0.8729, 0.5101, 0.2448], ["Sr", 0.4978, 0.0588, 0.8863], ["O", 0.5224, 0.367, 0.4176], ["O", 0.2507, 0.1905, 0.3369], ["O", 0.7999, 0.9674, 0.3093], ["O", 0.0719, 0.8117, 0.6476], ["O", 0.4239, 0.3077, 0.2462], ["Sr", 0.5718, 0.7255, 0.8678], ["O", 0.3387, 0.7605, 0.3415], ["O", 0.4688, 0.8522, 0.8666], ["Mg", 0.578, 0.8747, 0.657], ["O", 0.4332, 0.4303, 0.669], ["O", 0.9075, 0.1597, 0.2196], ["Sr", 0.4976, 0.1498, 0.2876], ["Sr", 0.0505, 0.7414, 0.2441], ["O", 0.0101, 0.8668, 0.3249], ["Mg", 0.0039, 0.3556, 0.7317], ["Mg", 0.8044, 0.4555, 0.7357], ["O", 0.801, 0.2721, 0.7348], ["O", 0.0307, 0.5461, 0.3378], ["Sr", 0.8229, 0.5704, 0.447], ["O", 0.7587, 0.4499, 0.8045], ["Sr", 0.3461, 0.9317, 0.6534], ["O", 0.2232, 0.2972, 0.5964], ["Sr", 0.5671, 0.7715, 0.3273], ["Mg", 0.264, 0.1566, 0.572], ["O", 0.5983, 0.3224, 0.7003], ["Sr", 0.3149, 0.1275, 0.4209], ["O", 0.6778, 0.6109, 0.6098], ["Mg", 0.6295, 0.4986, 0.6688], ["Sr", 0.7915, 0.7469, 0.771], ["O", 0.6485, 0.7966, 0.7023], ["Mg", 0.3245, 0.7254, 0.5691], ["O", 0.0315, 0.474, 0.8205], ["Sr", 0.211, 0.3675, 0.514], ["O", 0.9468, 0.7212, 0.5343], ["O", 0.7912, 0.3222, 0.4198], ["O", 0.0187, 0.7397, 0.7935], ["O", 0.7158, 0.6789, 0.4024], ["Sr", 0.237, 0.7037, 0.8656], ["O", 0.3619, 0.2246, 0.5087], ["Mg", 0.3147, 0.0357, 0.7926], ["O", 0.5742, 0.0248, 0.6918], ["Mg", 0.8489, 0.429, 0.3098], ["Mg", 0.9548, 0.895, 0.5095], ["O", 0.7976, 0.6096, 0.7025], ["O", 0.2563, 0.9127, 0.7352], ["Mg", 0.9439, 0.6215, 0.6624], ["O", 0.6818, 0.452, 0.5151], ["O", 0.0568, 0.6166, 0.452], ["O", 0.2956, 0.6818, 0.7786], ["O", 0.0508, 0.8909, 0.4485], ["O", 0.9904, 0.1975, 0.7875], ["Sr", 0.658, 0.5065, 0.2525], ["O", 0.0131, 0.5439, 0.7104], ["Mg", 0.5055, 0.4044, 0.4841], ["Sr", 0.8196, 0.2736, 0.8237], ["O", 0.2709, 0.1871, 0.802], ["O", 0.2242, 0.1471, 0.6967], ["Mg", 0.06, 0.8505, 0.8515], ["Mg", 0.7852, 0.5729, 0.567], ["Sr", 0.9907, 0.4965, 0.5324], ["O", 0.5961, 0.8963, 0.4053], ["Mg", 0.8947, 0.891, 0.2783], ["Mg", 0.2082, 0.587, 0.3091], ["Sr", 0.0177, 0.4136, 0.2307], ["Mg", 0.1457, 0.707, 0.7538], ["Mg", 0.144, 0.8005, 0.4817], ["Sr", 0.1451, 0.5101, 0.6467], ["Sr", 0.5882, 0.7339, 0.4641], ["Sr", 0.73, 0.1087, 0.3632], ["Mg", 0.2184, 0.3023, 0.6692], ["H", 0.3717, 0.2707, 0.2171], ["H", 0.0827, 0.0792, 0.2172], ["H", 0.9255, 0.11, 0.1956], ["H", 0.7909, 0.7732, 0.2017], ["H", 0.522, 0.3344, 0.9167], ["H", 0.3006, 0.5104, 0.9206], ["H", 0.8416, 0.137, 0.9193], ["H", 0.9666, 0.6559, 0.9212]]}, "structure_after_r2scan": {"lattice_angstrom": [[11.424, 0.0, 0.0], [-5.712, 9.894, 0.0], [0.0, 0.0, 27.472]], "sites_fractional": [["W", 0.2222, 0.6971, 0.0632], ["Se", 0.8874, 0.3622, 0.001], ["Se", 0.8874, 0.3624, 0.1225], ["W", 0.3884, 0.0285, 0.0624], ["Se", 0.0569, 0.6957, 0.002], ["Se", 0.054, 0.6963, 0.1235], ["W", 0.2223, 0.1965, 0.0603], ["Se", 0.8883, 0.8628, 0.0002], ["Se", 0.889, 0.865, 0.1215], ["W", 0.3876, 0.5289, 0.0618], ["Se", 0.0545, 0.197, 0.9997], ["Se", 0.0566, 0.1958, 0.1213], ["W", 0.5535, 0.8621, 0.0622], ["Se", 0.2212, 0.5312, 0.0018], ["Se", 0.2216, 0.5291, 0.1234], ["W", 0.5548, 0.3625, 0.0617], ["Se", 0.2221, 0.0276, 0.0006], ["Se", 0.2213, 0.0302, 0.1222], ["W", 0.7218, 0.6964, 0.0617], ["Se", 0.3895, 0.3644, 0.0004], ["Se", 0.3874, 0.3618, 0.122], ["W", 0.8879, 0.0299, 0.061], ["Se", 0.5542, 0.696, 0.0011], ["Se", 0.5548, 0.6955, 0.1228], ["W", 0.7215, 0.1948, 0.0624], ["Se", 0.3874, 0.862, 0.0014], ["Se", 0.3888, 0.8633, 0.1242], ["W", 0.8884, 0.5293, 0.0622], ["Se", 0.5555, 0.195, 0.0017], ["Se", 0.5549, 0.1962, 0.1232], ["W", 0.0547, 0.8624, 0.0615], ["Se", 0.7219, 0.5294, 0.0011], ["Se", 0.7212, 0.5292, 0.1227], ["W", 0.0547, 0.3626, 0.0616], ["Se", 0.719, 0.0279, 0.0013], ["Se", 0.7213, 0.0277, 0.1228], ["Sr", 0.5455, 0.2157, 0.5463], ["Sr", 0.7913, 0.0267, 0.7279], ["O", 0.1903, 0.529, 0.5626], ["O", 0.0566, 0.0428, 0.245], ["Mg", 0.4318, 0.9049, 0.3901], ["O", 0.8433, 0.2504, 0.2946], ["O", 0.3916, 0.1323, 0.613], ["O", 0.2136, 0.6623, 0.2418], ["Mg", 0.4157, 0.9056, 0.5026], ["O", 0.9861, 0.9871, 0.8708], ["O", 0.9451, 0.1607, 0.3988], ["O", 0.4691, 0.264, 0.8925], ["O", 0.5554, 0.9735, 0.2686], ["Sr", 0.8146, 0.8117, 0.6478], ["O", 0.7699, 0.1066, 0.8859], ["O", 0.7878, 0.9145, 0.5043], ["Mg", 0.6511, 0.9247, 0.5493], ["Mg", 0.1725, 0.0227, 0.2967], ["O", 0.3194, 0.4904, 0.8873], ["Sr", 0.9616, 0.1297, 0.5876], ["O", 0.706, 0.9011, 0.8062], ["Sr", 0.1185, 0.7635, 0.3758], ["O", 0.2707, 0.9485, 0.2687], ["Sr", 0.8846, 0.9061, 0.3945], ["Sr", 0.4797, 0.8747, 0.7809], ["Mg", 0.3577, 0.8417, 0.2678], ["O", 0.6661, 0.3951, 0.3276], ["O", 0.9469, 0.6865, 0.8961], ["Sr", 0.0323, 0.1868, 0.319], ["O", 0.4727, 0.7793, 0.5319], ["O", 0.4972, 0.0964, 0.3717], ["O", 0.9547, 0.9539, 0.7268], ["Sr", 0.1844, 0.4341, 0.8123], ["O", 0.2409, 0.9544, 0.8638], ["O", 0.3716, 0.7258, 0.6394], ["Mg", 0.6173, 0.2843, 0.3889], ["O", 0.5967, 0.0534, 0.5216], ["O", 0.9575, 0.2503, 0.6603], ["Mg", 0.0837, 0.8327, 0.5784], ["Sr", 0.4453, 0.5469, 0.5865], ["Sr", 0.2148, 0.1562, 0.8846], ["O", 0.31, 0.8903, 0.4431], ["O", 0.7225, 0.9646, 0.6152], ["Mg", 0.5873, 0.163, 0.7355], ["Mg", 0.4065, 0.236, 0.6711], ["O", 0.8114, 0.7395, 0.2313], ["Mg", 0.1061, 0.9391, 0.7034], ["Sr", 0.5055, 0.3563, 0.8055], ["Mg", 0.7495, 0.0731, 0.2576], ["O", 0.4321, 0.5109, 0.4998], ["Mg", 0.9085, 0.5691, 0.8386], ["O", 0.4988, 0.1047, 0.7983], ["Mg", 0.8658, 0.0352, 0.8407], ["Mg", 0.3381, 0.3686, 0.2997], ["O", 0.8676, 0.4787, 0.6095], ["O", 0.2409, 0.8311, 0.5467], ["O", 0.5248, 0.5732, 0.7964], ["O", 0.9582, 0.2703, 0.5224], ["Sr", 0.0145, 0.4132, 0.4011], ["O", 0.5076, 0.5377, 0.311], ["Sr", 0.7941, 0.1269, 0.4691], ["O", 0.1879, 0.4102, 0.2967], ["Sr", 0.4151, 0.5861, 0.7245], ["O", 0.0653, 0.9903, 0.5635], ["Mg", 0.5919, 0.5026, 0.3655], ["Sr", 0.748, 0.2321, 0.644], ["Mg", 0.1094, 0.1475, 0.7552], ["O", 0.1796, 0.3855, 0.721], ["O", 0.8615, 0.4907, 0.2395], ["Sr", 0.4883, 0.0524, 0.8855], ["O", 0.5182, 0.3617, 0.4162], ["O", 0.2526, 0.1864, 0.3345], ["O", 0.7978, 0.9661, 0.305], ["O", 0.0602, 0.8036, 0.6483], ["O", 0.4191, 0.3079, 0.2429], ["Sr", 0.5459, 0.7056, 0.8663], ["O", 0.3361, 0.7625, 0.3379], ["O", 0.4419, 0.8344, 0.8696], ["Mg", 0.5629, 0.8615, 0.657], ["O", 0.4247, 0.421, 0.6677], ["O", 0.8921, 0.1525, 0.2073], ["Sr", 0.486, 0.148, 0.2873], ["Sr", 0.0399, 0.719, 0.2506], ["O", 0.0073, 0.8659, 0.3235], ["Mg", 0.9833, 0.3288, 0.727], ["Mg", 0.7936, 0.4466, 0.7371], ["O", 0.7859, 0.2603, 0.7366], ["O", 0.0265, 0.5524, 0.3307], ["Sr", 0.8121, 0.5601, 0.4471], ["O", 0.746, 0.4452, 0.8055], ["Sr", 0.3304, 0.9198, 0.6556], ["O", 0.2134, 0.2861, 0.5948], ["Sr", 0.5637, 0.77, 0.3243], ["Mg", 0.2532, 0.144, 0.5709], ["O", 0.5911, 0.3125, 0.6988], ["Sr", 0.3068, 0.1176, 0.421], ["O", 0.6705, 0.6023, 0.6089], ["Mg", 0.6212, 0.4916, 0.6685], ["Sr", 0.7724, 0.7346, 0.77], ["O", 0.634, 0.782, 0.7021], ["Mg", 0.3125, 0.7152, 0.5699], ["O", 0.0145, 0.4785, 0.8452], ["Sr", 0.2, 0.3568, 0.5131], ["O", 0.9389, 0.7097, 0.5322], ["O", 0.7851, 0.3149, 0.4161], ["O", 0.0111, 0.7338, 0.8021], ["O", 0.7086, 0.6706, 0.4008], ["Sr", 0.2065, 0.7082, 0.8679], ["O", 0.3521, 0.2118, 0.5069], ["Mg", 0.2946, 0.0258, 0.7942], ["O", 0.5578, 0.0095, 0.6944], ["Mg", 0.8412, 0.42, 0.3065], ["Mg", 0.9447, 0.885, 0.5087], ["O", 0.7883, 0.6013, 0.7031], ["O", 0.2376, 0.9, 0.7374], ["Mg", 0.9352, 0.6128, 0.6638], ["O", 0.6731, 0.4397, 0.5149], ["O", 0.0472, 0.6077, 0.4491], ["O", 0.2701, 0.6663, 0.7826], ["O", 0.0426, 0.883, 0.4471], ["O", 0.9729, 0.1961, 0.788], ["Sr", 0.6512, 0.501, 0.2504], ["O", 0.0001, 0.5313, 0.7137], ["Mg", 0.4964, 0.3936, 0.4831], ["Sr", 0.8135, 0.276, 0.8253], ["O", 0.2562, 0.1793, 0.8011], ["O", 0.2182, 0.1386, 0.6952], ["Mg", 0.0396, 0.8567, 0.8567], ["Mg", 0.7778, 0.562, 0.5668], ["Sr", 0.9824, 0.4871, 0.5309], ["O", 0.5928, 0.8895, 0.4018], ["Mg", 0.8935, 0.8885, 0.2759], ["Mg", 0.2087, 0.5879, 0.3066], ["Sr", 0.0182, 0.4028, 0.2316], ["Mg", 0.1258, 0.6992, 0.7564], ["Mg", 0.1319, 0.79, 0.4817], ["Sr", 0.1252, 0.4943, 0.6453], ["Sr", 0.5764, 0.7234, 0.4623], ["Sr", 0.7251, 0.1034, 0.3611], ["Mg", 0.2186, 0.2954, 0.6668], ["H", 0.3576, 0.2581, 0.2171], ["H", 0.0969, 0.052, 0.2135], ["H", 0.9473, 0.1107, 0.2098], ["H", 0.7975, 0.7685, 0.2001], ["H", 0.516, 0.34, 0.914], ["H", 0.2766, 0.4764, 0.9192], ["H", 0.8137, 0.1327, 0.9171], ["H", 0.9014, 0.6708, 0.9266]]}, "definitions": "The barrier for holes is the channel's valence edge less the insulator's, and that for electrons is the insulator's conduction edge less the channel's. By our own rule, the glass's valence edge passes over one filled level for every 20 anions, which in oxides usually puts it 0.2 to 0.7 eV under the highest, and with nitrogen can put it further. Its conduction edge passes over up to as many empty levels that are spread over fewer than ten atoms.", "run_times": ["r²SCAN and HSE06 on the channel in our DFT code, 2 runs (3 to 12 atoms): 24 to 45 s each on 16 vCPUs (AMD EPYC, Intel Xeon).", "melt, quench and vibrations of the glass with PET-MAD, 6 runs (116 atoms): 2,060 to 2,735 s each on 4 vCPUs (AMD EPYC).", "r²SCAN relaxation of the glass in our DFT code, 6 runs (116 atoms): 131 to 851 s each on 16 vCPUs (AMD EPYC).", "levels of the glass in our DFT code, once with HSE06 and twice with dielectric-dependent PBE0, 6 runs (116 atoms): 345 to 571 s each on 16 vCPUs (AMD EPYC, Intel Xeon).", "melt and quench of the film with PET-MAD, 16 runs (148 atoms): 2,002 to 3,001 s each on 4 vCPUs (AMD EPYC).", "relaxation of the sheet on the film with PET-MAD and D3, 16 runs (184 atoms): 338 to 1,171 s each on 4 vCPUs (AMD EPYC, Intel Xeon).", "r²SCAN+rVV10 relaxation of the stack in our DFT code, 16 runs (184 atoms): 111 to 440 s each on 16 vCPUs (AMD EPYC, Intel Xeon)."]}